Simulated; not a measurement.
{"material": "ScAu on Ga₂AsSb(001)", "family": "metallic compounds on III–V and II–VI semiconductors", "design": {"semiconductor": "Ga2AsSb", "face": "(001)", "contact": "ScAu"}, "name": "ScAu on Ga₂AsSb(001)", "semiconductor": "Ga2AsSb", "semiconductor_face": "(001)", "contact": "ScAu", "contact_structure": "relaxed from COD 1510291", "contact_space_group": "Pm-3m", "spin": "none, so any magnetic order is left out", "terminating_element": null, "segregated_element": null, "method": "Periodic cells of alternating semiconductor and contact, each with two interfaces and its own orientation of the contact, which takes the strain. The learned potential PET-MAD chose each cell's endings and arrangement. Our DFT code then relaxed all but the semiconductor's middle in r²SCAN (PAW, 480 eV). A barrier joins r²SCAN's Fermi level to the bulk's HSE06 band edges through the electrostatic potential in that middle, with spin–orbit coupling in the valence edge. It and the interface energy are means of the cell's two interfaces. The interface energy is against the bulk semiconductor and the strained contact, whose strain energy is the learned potential's, at the chemical potentials given, which are in the middle of any range that is left free, and against the pure element for any added atoms. That with no reservoir has each cell at the potentials that favour it least, of those that the two crystals allow with the difference between the two mixed elements held as given. A relaxation has settled once its forces are under 0.12 eV/Å and the next step promises under 0.03 eV, or once they are under 0.35 eV/Å and two steps have gained under 0.03 eV.", "check_against_measurements": {"summary": "This method failed its comparison with measurements on such contacts. Against 47 published barriers of cleanly laid contacts on III–V crystals, nearly all pure metals and two on an antimony-covered face, it was 0.30 eV off (root mean square), and 0.19 eV too low on average. The difference between two contacts on one crystal was 0.22 eV off, which is worse than the 0.17 eV of predicting none, though the difference between two semiconductors under one metal did beat that. These compounds, the ordered alloys and interface energies are unchecked. So these values are this method's, and aren't known to be a real contact's.", "properties": {}}, "notes": ["arsenic's chemical potential is against its layers as r²SCAN relaxed them, which lie much further apart than in grey arsenic", "every interface is clean and at 0 K; the search lets the outer 3 to 4 Å of each crystal mix, which for a reactive metal can take up most or all of the contact, as that may be only 11 Å thick", "the search is short and can miss the lowest arrangement, and the barriers have no image lowering or band bending", "the k-mesh is shifted to leave out the zone's centre, so states at a band's very edge aren't sampled; a negative barrier means that the Fermi level lies in the band, and its size is rough", "VASP supplied the band edges' small steps from the k-mesh to the true extrema, and the spin–orbit shift", "the two mixed elements' chemical potentials differ as the energies of formation of GaAs and GaSb do, or as nearly as the contact allows", "Ga₂AsSb is an ordered crystal, which stands for the alloy with equal parts", "a parent compound's calculated gap is 0.2 to 0.4 eV too narrow, so this crystal's is probably narrower than the real alloy's"], "caution": "Some of these results are doubtful; see the notes after them.", "electron_barrier_eV": -0.07, "hole_barrier_eV": 0.48, "hse06_band_gap_eV": 0.41, "interface_energy_J_per_m2": 0.07, "interface_energy_with_no_reservoir_J_per_m2": 0.74, "values_are": "means over the cells", "cells_without_a_result": 0, "barrier_standard_error_eV": 0.1, "barrier_standard_error_is": "from the difference between a cell's two interfaces", "chemical_potentials_against_the_elements_eV": {"Ga": -0.2, "As": -0.63, "Sb": -0.2, "Sc": -0.88, "Au": -0.88}, "cells": [{"contact_face": "(111)", "contact_strains_percent": [4.7, 0.7], "area_angstrom2": 104.6, "formula": "As24Au30Ga42Sb24Sc38", "electron_barrier_eV": -0.12, "hole_barrier_eV": 0.53, "interface_energy_J_per_m2": 0.01, "rough_electron_barriers_at_the_semiconductors_upper_and_lower_faces_from_the_field_in_its_middle_eV": [0.17, -0.41], "k_mesh": [4, 2, 1], "largest_force_eV_per_angstrom": 0.063, "relaxation_settled": true, "thickest_mixed_layer_angstrom": 2.9, "contact_atoms": 68, "contact_atoms_over_3.6_angstrom_from_the_semiconductors": 34, "structure_from_the_learned_potential": {"lattice_angstrom": [[-8.351, 0.0, 0.0], [-4.176, -12.527, 0.0], [-5.531, -4.503, 35.15]], "species": ["Au", "Au", "Au", "Au", "Au", "Sc", "Sc", "Sc", "Sc", "Sc", "Au", "Au", "Au", "Au", "Au", "Sc", "Sc", "Sc", "Sc", "Sc", "Sb", "Sb", "Sb", "Sb", "Sb", "Sb", "Sc", "Ga", "Ga", "Ga", "Ga", "Ga", "Ga", "As", "As", "As", "As", "As", "As", "Ga", "Ga", "Ga", "Ga", "Ga", "Ga", "Sb", "Sb", "Sb", "Sb", "Sb", "Sb", "Ga", "Ga", "Ga", "Ga", "Ga", "Ga", "As", "As", "As", "As", "As", "As", "Ga", "Ga", "Ga", "Ga", "Ga", "Ga", "Sb", "Sb", "Sb", "Sb", "Sb", "Sb", "Ga", "Ga", "Ga", "Ga", "Ga", "Ga", "As", "As", "As", "As", "As", "As", "Ga", "Ga", "Ga", "Ga", "Ga", "Ga", "Sb", "Sb", "Sb", "Sb", "Sb", "Sb", "Ga", "Ga", "Sc", "Ga", "Ga", "Ga", "Ga", "As", "Sc", "Sc", "As", "As", "As", "As", "Sc", "Sc", "Sc", "Sc", "As", "Au", "Au", "Au", "Au", "Au", "Sc", "Sc", "Sc", "Sc", "Sc", "Au", "Au", "Au", "Au", "Au", "Sc", "Sc", "Sc", "Sc", "Sc", "Au", "Au", "Au", "Au", "Au", "Sc", "Sc", "Sc", "Sc", "Sc", "Au", "Au", "Au", "Au", "Au", "Sc", "Sc", "Sc", "Sc", "Sc"], "cartesian_positions_angstrom": [[-11.355, -10.856, -14.821], [-2.998, -5.831, -14.774], [-6.869, -8.371, -14.45], [-2.792, -0.915, -14.44], [-6.976, -3.226, -14.43], [-8.506, -5.862, -13.655], [-8.523, -10.822, -13.636], [-4.035, -8.359, -13.568], [-8.323, -0.763, -13.491], [-4.163, -3.383, -13.499], [-5.675, -5.88, -13.095], [-5.687, -10.826, -13.124], [-5.456, -0.854, -12.924], [-9.63, -3.3, -12.916], [-9.496, -8.334, -12.912], [-6.609, -8.348, -11.544], [-2.872, -0.341, -11.519], [-7.052, -3.837, -11.516], [-10.638, -12.411, -10.451], [-2.3, -4.297, -10.467], [-8.554, -6.331, -10.55], [-8.545, -10.364, -10.537], [-8.86, -1.712, -10.534], [-4.687, -2.465, -10.544], [-4.491, -10.383, -10.562], [-4.5, -6.321, -10.522], [-10.724, -8.351, -10.424], [-4.035, -0.072, -8.801], [-8.214, -4.086, -8.807], [-8.295, -8.341, -8.666], [-4.325, -12.364, -8.593], [-4.426, -8.362, -8.668], [-4.329, -4.319, -8.587], [-10.468, -8.35, -7.373], [-2.025, -4.183, -7.395], [-6.335, -8.345, -7.197], [-6.314, -4.178, -7.21], [-10.372, -12.516, -7.388], [-6.31, -12.509, -7.208], [-10.423, -10.436, -5.948], [-10.425, -6.257, -5.949], [-6.278, -10.442, -5.846], [-6.277, -6.244, -5.848], [-6.258, -2.042, -5.908], [-2.083, -2.124, -5.912], [-8.351, -10.439, -4.326], [-8.351, -6.264, -4.326], [-4.176, -10.439, -4.326], [-4.176, -6.264, -4.326], [-4.176, -2.088, -4.326], [-8.351, -2.088, -4.326], [-8.351, -8.351, -2.748], [-8.351, -4.176, -2.748], [-4.176, -8.351, -2.748], [-4.176, -4.176, -2.748], [-8.351, -12.527, -2.748], [0.0, 0.0, -2.748], [-10.439, -8.351, -1.374], [-2.088, -4.176, -1.374], [-6.264, -8.351, -1.374], [-6.264, -4.176, -1.374], [-10.439, -12.527, -1.374], [-6.264, -12.527, -1.374], [-10.439, -10.439, 0.0], [-10.439, -6.264, 0.0], [-6.264, -10.439, 0.0], [-6.264, -6.264, 0.0], [-6.264, -2.088, 0.0], [-2.088, -2.088, 0.0], [-8.351, -10.439, 1.579], [-8.351, -6.264, 1.579], [-4.176, -10.439, 1.579], [-4.176, -6.264, 1.579], [-4.176, -2.088, 1.579], [-8.351, -2.088, 1.579], [-8.351, -8.351, 3.158], [-8.351, -4.176, 3.158], [-4.176, -8.351, 3.158], [-4.176, -4.176, 3.158], [-8.351, -12.527, 3.158], [0.0, 0.0, 3.158], [-10.439, -8.351, 4.531], [-2.088, -4.176, 4.531], [-6.264, -8.351, 4.531], [-6.264, -4.176, 4.531], [-10.439, -12.527, 4.531], [-6.264, -12.527, 4.531], [-10.425, -10.41, 5.933], [-10.439, -6.261, 5.882], [-6.276, -10.481, 5.951], [-6.236, -6.257, 5.87], [-6.226, -2.118, 5.896], [-2.05, -2.06, 5.908], [-8.312, -1.971, 7.53], [-4.168, -6.253, 7.558], [-4.153, -10.579, 7.558], [-8.328, -6.264, 7.542], [-8.359, -10.378, 7.602], [-4.161, -2.181, 7.466], [-11.414, -12.553, 9.254], [-7.18, -8.324, 8.904], [-10.298, -7.717, 9.505], [-4.168, -4.202, 9.267], [-8.566, -4.125, 9.064], [-4.728, -8.431, 9.003], [-4.766, -0.087, 8.897], [-2.967, -0.262, 10.697], [-8.943, -1.878, 10.596], [-4.863, -11.01, 10.665], [-10.825, -9.766, 11.078], [-6.506, -3.591, 10.834], [-2.854, -5.778, 11.172], [-7.733, -7.7, 11.246], [-4.0, -2.848, 11.637], [-8.303, -10.384, 11.662], [-8.577, -5.19, 11.648], [-4.565, -7.782, 11.776], [-7.954, -0.276, 12.463], [-5.119, -0.312, 13.024], [-9.943, -3.095, 13.071], [-5.913, -9.928, 13.108], [-10.052, -7.879, 13.032], [-5.672, -5.166, 13.116], [-2.422, -0.295, 13.487], [-7.033, -2.636, 13.453], [-11.334, -10.482, 13.59], [-2.898, -5.42, 13.884], [-7.227, -7.595, 13.94], [-4.233, -2.76, 14.606], [-8.482, -10.314, 14.637], [-8.33, -4.998, 14.681], [-4.361, -7.965, 14.752], [-8.406, -0.332, 15.148], [-9.943, -7.94, 15.77], [-5.627, -5.257, 15.8], [-9.801, -2.825, 15.834], [-5.513, -0.318, 15.715], [-5.67, -10.365, 15.816], [-2.799, -5.348, 16.698], [-6.936, -2.744, 16.406], [-2.769, -0.352, 16.53], [-11.148, -10.472, 16.472], [-7.135, -7.977, 16.728], [-8.485, -10.378, 17.625], [-4.307, -7.795, 17.659], [-8.405, -5.418, 17.578], [-4.284, -2.806, 17.58], [-8.416, -0.315, 17.794], [-9.9, -7.797, 18.741], [-5.662, -5.372, 18.752], [-9.951, -2.826, 18.674], [-5.714, -0.321, 18.758], [-5.756, -10.206, 18.664], [-2.855, -0.311, 19.475], [-11.286, -10.296, 19.411], [-7.048, -7.8, 19.556], [-2.83, -5.329, 19.536], [-7.12, -2.898, 19.365]]}, "structure_relaxed_in_r2scan": {"lattice_angstrom": [[-8.351, 0.0, 0.0], [-4.176, -12.527, 0.0], [-5.52, -4.5, 35.121]], "species": ["Au", "Au", "Au", "Au", "Au", "Sc", "Sc", "Sc", "Sc", "Sc", "Au", "Au", "Au", "Au", "Au", "Sc", "Sc", "Sc", "Sc", "Sc", "Sb", "Sb", "Sb", "Sb", "Sb", "Sb", "Sc", "Ga", "Ga", "Ga", "Ga", "Ga", "Ga", "As", "As", "As", "As", "As", "As", "Ga", "Ga", "Ga", "Ga", "Ga", "Ga", "Sb", "Sb", "Sb", "Sb", "Sb", "Sb", "Ga", "Ga", "Ga", "Ga", "Ga", "Ga", "As", "As", "As", "As", "As", "As", "Ga", "Ga", "Ga", "Ga", "Ga", "Ga", "Sb", "Sb", "Sb", "Sb", "Sb", "Sb", "Ga", "Ga", "Ga", "Ga", "Ga", "Ga", "As", "As", "As", "As", "As", "As", "Ga", "Ga", "Ga", "Ga", "Ga", "Ga", "Sb", "Sb", "Sb", "Sb", "Sb", "Sb", "Ga", "Ga", "Sc", "Ga", "Ga", "Ga", "Ga", "As", "Sc", "Sc", "As", "As", "As", "As", "Sc", "Sc", "Sc", "Sc", "As", "Au", "Au", "Au", "Au", "Au", "Sc", "Sc", "Sc", "Sc", "Sc", "Au", "Au", "Au", "Au", "Au", "Sc", "Sc", "Sc", "Sc", "Sc", "Au", "Au", "Au", "Au", "Au", "Sc", "Sc", "Sc", "Sc", "Sc", "Au", "Au", "Au", "Au", "Au", "Sc", "Sc", "Sc", "Sc", "Sc"], "cartesian_positions_angstrom": [[-11.372, -10.866, -14.813], [-3.009, -5.81, -14.766], [-6.837, -8.38, -14.421], [-2.807, -0.919, -14.435], [-7.034, -3.218, -14.438], [-8.528, -5.847, -13.688], [-8.537, -10.826, -13.681], [-3.991, -8.339, -13.476], [-8.348, -0.748, -13.475], [-4.2, -3.4, -13.489], [-5.727, -5.873, -13.099], [-5.731, -10.83, -13.119], [-5.453, -0.813, -12.929], [-9.654, -3.336, -12.922], [-9.42, -8.336, -12.897], [-6.661, -8.352, -11.526], [-2.935, -0.34, -11.542], [-7.113, -3.836, -11.542], [-10.657, -12.475, -10.446], [-2.318, -4.235, -10.454], [-8.609, -6.308, -10.659], [-8.619, -10.391, -10.673], [-8.913, -1.699, -10.59], [-4.742, -2.476, -10.591], [-4.454, -10.344, -10.614], [-4.458, -6.362, -10.597], [-10.688, -8.344, -10.42], [-3.987, -0.107, -8.808], [-8.181, -4.062, -8.801], [-8.284, -8.354, -8.717], [-4.349, -12.367, -8.605], [-4.423, -8.36, -8.667], [-4.35, -4.336, -8.607], [-10.445, -8.348, -7.367], [-2.018, -4.174, -7.405], [-6.338, -8.348, -7.185], [-6.299, -4.175, -7.167], [-10.364, -12.518, -7.407], [-6.295, -12.518, -7.159], [-10.422, -10.449, -5.967], [-10.422, -6.246, -5.966], [-6.274, -10.44, -5.838], [-6.275, -6.252, -5.841], [-6.256, -2.022, -5.912], [-2.079, -2.146, -5.91], [-8.351, -10.439, -4.326], [-8.351, -6.264, -4.326], [-4.176, -10.439, -4.326], [-4.176, -6.264, -4.326], [-4.176, -2.088, -4.326], [-8.351, -2.088, -4.326], [-8.351, -8.351, -2.748], [-8.351, -4.176, -2.748], [-4.176, -8.351, -2.748], [-4.176, -4.176, -2.748], [-8.351, -12.527, -2.748], [0.0, 0.0, -2.748], [-10.439, -8.351, -1.374], [-2.088, -4.176, -1.374], [-6.264, -8.351, -1.374], [-6.264, -4.176, -1.374], [-10.439, -12.527, -1.374], [-6.264, -12.527, -1.374], [-10.439, -10.439, 0.0], [-10.439, -6.264, 0.0], [-6.264, -10.439, 0.0], [-6.264, -6.264, 0.0], [-6.264, -2.088, 0.0], [-2.088, -2.088, 0.0], [-8.351, -10.439, 1.579], [-8.351, -6.264, 1.579], [-4.176, -10.439, 1.579], [-4.176, -6.264, 1.579], [-4.176, -2.088, 1.579], [-8.351, -2.088, 1.579], [-8.351, -8.351, 3.158], [-8.351, -4.176, 3.158], [-4.176, -8.351, 3.158], [-4.176, -4.176, 3.158], [-8.351, -12.527, 3.158], [0.0, 0.0, 3.158], [-10.439, -8.351, 4.531], [-2.088, -4.176, 4.531], [-6.264, -8.351, 4.531], [-6.264, -4.176, 4.531], [-10.439, -12.527, 4.531], [-6.264, -12.527, 4.531], [-10.41, -10.401, 5.946], [-10.458, -6.264, 5.897], [-6.254, -10.485, 5.946], [-6.249, -6.25, 5.858], [-6.221, -2.116, 5.902], [-2.042, -2.067, 5.921], [-8.29, -1.982, 7.51], [-4.211, -6.266, 7.528], [-4.147, -10.575, 7.544], [-8.333, -6.233, 7.487], [-8.325, -10.389, 7.587], [-4.142, -2.184, 7.46], [-11.4, -12.54, 9.231], [-7.153, -8.28, 8.828], [-10.19, -7.669, 9.661], [-4.239, -4.234, 9.265], [-8.59, -4.138, 9.072], [-4.679, -8.429, 9.022], [-4.744, -0.086, 8.914], [-2.946, -0.288, 10.699], [-8.889, -1.861, 10.628], [-4.878, -11.07, 10.699], [-10.849, -9.791, 11.068], [-6.524, -3.559, 10.821], [-2.863, -5.714, 11.168], [-7.812, -7.763, 11.199], [-3.996, -2.878, 11.676], [-8.327, -10.41, 11.714], [-8.562, -5.168, 11.706], [-4.538, -7.797, 11.815], [-7.976, -0.28, 12.537], [-5.156, -0.332, 13.044], [-9.947, -3.083, 13.068], [-5.914, -9.912, 13.096], [-10.063, -7.916, 13.105], [-5.684, -5.19, 13.144], [-2.453, -0.304, 13.495], [-7.024, -2.666, 13.452], [-11.338, -10.478, 13.613], [-2.901, -5.421, 13.904], [-7.266, -7.593, 13.95], [-4.229, -2.784, 14.597], [-8.466, -10.303, 14.638], [-8.344, -4.993, 14.684], [-4.458, -7.936, 14.788], [-8.412, -0.348, 15.146], [-9.976, -7.958, 15.842], [-5.645, -5.272, 15.818], [-9.777, -2.848, 15.839], [-5.507, -0.324, 15.744], [-5.647, -10.392, 15.815], [-2.785, -5.358, 16.692], [-6.905, -2.743, 16.367], [-2.756, -0.408, 16.501], [-11.12, -10.514, 16.459], [-7.124, -8.072, 16.707], [-8.485, -10.41, 17.614], [-4.32, -7.781, 17.671], [-8.398, -5.43, 17.562], [-4.286, -2.787, 17.564], [-8.422, -0.31, 17.797], [-9.908, -7.718, 18.76], [-5.698, -5.38, 18.78], [-9.98, -2.766, 18.665], [-5.747, -0.32, 18.852], [-5.782, -10.201, 18.656], [-2.874, -0.294, 19.479], [-11.286, -10.286, 19.388], [-7.072, -7.801, 19.53], [-2.851, -5.298, 19.524], [-7.12, -2.891, 19.347]]}}, {"contact_face": "(100)", "contact_strains_percent": [-2.5, -2.5], "area_angstrom2": 87.2, "formula": "As25Au32Ga40Sb20Sc43", "electron_barrier_eV": -0.06, "hole_barrier_eV": 0.47, "interface_energy_J_per_m2": 0.09, "k_mesh": [4, 4, 1], "largest_force_eV_per_angstrom": 0.061, "relaxation_settled": true, "thickest_mixed_layer_angstrom": 3.0, "contact_atoms": 75, "contact_atoms_over_3.6_angstrom_from_the_semiconductors": 50, "structure_from_the_learned_potential": {"lattice_angstrom": [[4.176, 8.351, 0.0], [-8.351, 4.176, 0.0], [0.933, 1.783, 41.495]], "species": ["Au", "Au", "Au", "Au", "Au", "Au", "Au", "Au", "Sc", "Sc", "Sc", "Sc", "Sc", "Sc", "As", "As", "As", "As", "Sc", "Sc", "As", "Ga", "Sc", "Ga", "Ga", "Ga", "Ga", "Sc", "Sb", "Sb", "Sb", "Sb", "Sb", "Ga", "Ga", "Ga", "Ga", "Ga", "As", "As", "As", "As", "As", "Ga", "Ga", "Ga", "Ga", "Ga", "Sb", "Sb", "Sb", "Sb", "Sb", "Ga", "Ga", "Ga", "Ga", "Ga", "As", "As", "As", "As", "As", "Ga", "Ga", "Ga", "Ga", "Ga", "Sb", "Sb", "Sb", "Sb", "Sb", "Ga", "Ga", "Ga", "Ga", "Ga", "As", "As", "As", "As", "As", "Ga", "Ga", "Ga", "Ga", "Ga", "Sb", "Sb", "Sb", "Sb", "Sb", "Ga", "Ga", "Ga", "Ga", "Ga", "Sc", "As", "As", "As", "As", "As", "Sc", "Sc", "Sc", "Sc", "Sc", "Sc", "Sc", "Sc", "Au", "Au", "Au", "Au", "Au", "Au", "Au", "Au", "Sc", "Sc", "Sc", "Sc", "Sc", "Sc", "Sc", "Sc", "Au", "Au", "Au", "Au", "Au", "Au", "Au", "Au", "Sc", "Sc", "Sc", "Sc", "Sc", "Sc", "Sc", "Sc", "Au", "Au", "Au", "Au", "Au", "Au", "Au", "Au", "Sc", "Sc", "Sc", "Sc", "Sc", "Sc", "Sc", "Sc"], "cartesian_positions_angstrom": [[-4.83, 10.416, -17.273], [-6.727, 6.729, -17.263], [-2.586, 4.283, -16.982], [-3.72, 7.712, -17.33], [-1.817, 1.453, -17.059], [-5.462, 3.332, -16.934], [-0.458, 8.661, -16.93], [0.414, 5.476, -16.683], [-2.004, 6.614, -15.459], [1.94, 7.624, -15.445], [-5.634, 8.372, -15.289], [-0.419, 3.04, -15.212], [-2.768, 9.84, -15.209], [-3.559, 2.413, -14.724], [-0.378, 8.286, -14.145], [-5.895, 3.585, -14.1], [-2.206, 4.564, -13.789], [3.072, 6.204, -13.512], [-4.599, 5.733, -13.232], [0.257, 5.657, -13.306], [1.341, 3.002, -13.241], [-3.676, 8.357, -13.035], [-8.057, 4.485, -12.822], [-2.123, 1.487, -12.168], [-1.993, 10.033, -12.212], [2.185, 7.366, -11.381], [-6.253, 5.451, -11.07], [-5.897, 8.521, -11.119], [0.029, 10.413, -10.482], [-0.132, 6.24, -10.46], [-3.815, 6.288, -10.37], [-3.925, 10.64, -10.194], [-0.197, 2.101, -10.134], [-4.198, 4.18, -8.74], [0.001, 8.364, -8.785], [-4.095, 8.389, -8.68], [0.012, 4.288, -8.649], [-0.041, 0.068, -8.455], [-6.229, 4.188, -7.253], [2.126, 4.189, -7.316], [2.002, 8.338, -7.253], [-2.103, 4.172, -7.315], [-2.046, 8.351, -7.308], [-2.081, 10.438, -5.9], [-6.251, 6.266, -5.897], [2.081, 6.269, -5.893], [-2.096, 2.092, -5.904], [-2.094, 6.254, -5.914], [-4.176, 2.088, -4.326], [-4.176, 6.264, -4.326], [-4.176, 10.439, -4.326], [0.0, 2.088, -4.326], [0.0, 6.264, -4.326], [-4.176, 4.176, -2.748], [-4.176, 8.351, -2.748], [0.0, 0.0, -2.748], [0.0, 4.176, -2.748], [0.0, 8.351, -2.748], [-6.264, 4.176, -1.374], [2.088, 4.176, -1.374], [2.088, 8.351, -1.374], [-2.088, 4.176, -1.374], [-2.088, 8.351, -1.374], [-2.088, 10.439, 0.0], [-6.264, 6.264, 0.0], [2.088, 6.264, 0.0], [-2.088, 2.088, 0.0], [-2.088, 6.264, 0.0], [-4.176, 2.088, 1.579], [-4.176, 6.264, 1.579], [-4.176, 10.439, 1.579], [0.0, 2.088, 1.579], [0.0, 6.264, 1.579], [-4.176, 4.176, 3.158], [-4.176, 8.351, 3.158], [0.0, 0.0, 3.158], [0.0, 4.176, 3.158], [0.0, 8.351, 3.158], [-6.264, 4.176, 4.531], [2.088, 4.176, 4.531], [2.088, 8.351, 4.531], [-2.088, 4.176, 4.531], [-2.088, 8.351, 4.531], [-2.181, 10.462, 5.906], [-6.336, 6.243, 5.921], [2.096, 6.281, 5.915], [-2.025, 2.068, 5.954], [-2.167, 6.262, 5.814], [-0.026, 10.432, 7.437], [-4.169, 6.176, 7.449], [-0.117, 6.164, 7.463], [-4.222, 10.686, 7.562], [0.051, 1.889, 7.699], [-4.174, 8.421, 8.787], [0.388, 4.088, 9.092], [-3.333, 4.033, 8.916], [-0.154, 8.34, 8.956], [-8.243, 4.096, 9.736], [-1.931, 5.976, 10.007], [-2.273, 8.903, 10.354], [-0.995, 3.348, 11.068], [-5.888, 8.41, 10.558], [1.579, 7.766, 10.576], [-4.614, 5.049, 10.961], [-6.964, 6.187, 11.876], [3.465, 6.436, 12.002], [-1.804, 11.305, 11.979], [0.538, 5.27, 12.211], [-3.878, 7.438, 12.224], [-1.722, 1.162, 12.42], [-0.525, 8.256, 12.176], [-2.837, 4.229, 12.729], [-7.887, 4.203, 13.814], [-3.982, 1.981, 13.896], [-1.621, 6.403, 13.851], [-0.499, 3.082, 14.186], [-2.72, 9.413, 14.026], [-6.009, 8.211, 14.121], [-5.124, 5.332, 14.008], [1.337, 7.371, 14.19], [-3.764, 7.204, 15.69], [-2.777, 4.171, 15.829], [0.291, 5.253, 15.78], [-6.938, 6.213, 15.901], [-5.845, 3.165, 15.704], [-0.723, 8.355, 15.811], [-1.747, 1.077, 15.767], [-4.866, 10.42, 15.499], [-2.887, 9.434, 17.324], [-1.781, 6.165, 17.643], [1.496, 7.265, 17.484], [-5.821, 8.444, 17.346], [-4.763, 5.194, 17.675], [-3.764, 2.144, 17.559], [-0.743, 3.173, 17.573], [-8.065, 4.012, 17.337], [-3.85, 7.384, 19.273], [-2.737, 4.132, 19.406], [0.446, 5.154, 19.279], [-6.966, 6.251, 19.224], [-5.973, 3.111, 19.229], [-0.708, 8.348, 19.11], [-1.639, 1.005, 19.266], [-4.833, 10.416, 19.238], [-2.659, 9.365, 21.046], [-1.664, 6.344, 20.87], [1.32, 7.343, 20.888], [-5.973, 8.088, 21.149], [-4.924, 5.251, 20.916], [-3.86, 1.958, 20.838], [-0.532, 3.044, 21.172], [-7.856, 4.315, 21.13], [-3.731, 7.214, 22.8], [-2.771, 4.15, 22.686], [0.368, 5.248, 22.773], [-6.937, 6.196, 23.213], [-5.74, 3.167, 22.759], [-0.61, 8.313, 22.78], [-1.771, 0.998, 22.73], [-4.912, 10.407, 22.473]]}, "structure_relaxed_in_r2scan": {"lattice_angstrom": [[4.176, 8.351, 0.0], [-8.351, 4.176, 0.0], [0.955, 1.81, 41.458]], "species": ["Au", "Au", "Au", "Au", "Au", "Au", "Au", "Au", "Sc", "Sc", "Sc", "Sc", "Sc", "Sc", "As", "As", "As", "As", "Sc", "Sc", "As", "Ga", "Sc", "Ga", "Ga", "Ga", "Ga", "Sc", "Sb", "Sb", "Sb", "Sb", "Sb", "Ga", "Ga", "Ga", "Ga", "Ga", "As", "As", "As", "As", "As", "Ga", "Ga", "Ga", "Ga", "Ga", "Sb", "Sb", "Sb", "Sb", "Sb", "Ga", "Ga", "Ga", "Ga", "Ga", "As", "As", "As", "As", "As", "Ga", "Ga", "Ga", "Ga", "Ga", "Sb", "Sb", "Sb", "Sb", "Sb", "Ga", "Ga", "Ga", "Ga", "Ga", "As", "As", "As", "As", "As", "Ga", "Ga", "Ga", "Ga", "Ga", "Sb", "Sb", "Sb", "Sb", "Sb", "Ga", "Ga", "Ga", "Ga", "Ga", "Sc", "As", "As", "As", "As", "As", "Sc", "Sc", "Sc", "Sc", "Sc", "Sc", "Sc", "Sc", "Au", "Au", "Au", "Au", "Au", "Au", "Au", "Au", "Sc", "Sc", "Sc", "Sc", "Sc", "Sc", "Sc", "Sc", "Au", "Au", "Au", "Au", "Au", "Au", "Au", "Au", "Sc", "Sc", "Sc", "Sc", "Sc", "Sc", "Sc", "Sc", "Au", "Au", "Au", "Au", "Au", "Au", "Au", "Au", "Sc", "Sc", "Sc", "Sc", "Sc", "Sc", "Sc", "Sc"], "cartesian_positions_angstrom": [[-4.85, 10.376, -17.285], [-6.752, 6.721, -17.273], [-2.578, 4.28, -17.013], [-3.732, 7.683, -17.305], [-1.812, 1.438, -17.027], [-5.478, 3.309, -16.956], [-0.486, 8.626, -16.9], [0.385, 5.496, -16.669], [-1.978, 6.577, -15.456], [1.901, 7.575, -15.488], [-5.683, 8.401, -15.322], [-0.424, 3.114, -15.262], [-2.783, 9.826, -15.221], [-3.569, 2.423, -14.827], [-0.37, 8.303, -14.096], [-5.886, 3.587, -14.118], [-2.204, 4.549, -13.715], [3.06, 6.209, -13.487], [-4.599, 5.711, -13.175], [0.28, 5.635, -13.298], [1.346, 3.011, -13.245], [-3.683, 8.349, -13.01], [-8.041, 4.489, -12.829], [-2.126, 1.517, -12.161], [-1.947, 10.039, -12.264], [2.217, 7.374, -11.348], [-6.274, 5.481, -11.038], [-5.918, 8.51, -11.082], [0.025, 10.417, -10.471], [-0.106, 6.253, -10.46], [-3.806, 6.281, -10.374], [-3.897, 10.641, -10.19], [-0.22, 2.123, -10.108], [-4.2, 4.189, -8.753], [-0.006, 8.367, -8.785], [-4.103, 8.381, -8.682], [0.018, 4.31, -8.644], [-0.03, 0.068, -8.463], [-6.225, 4.181, -7.244], [2.125, 4.188, -7.305], [2.006, 8.342, -7.251], [-2.105, 4.178, -7.312], [-2.053, 8.346, -7.303], [-2.081, 10.433, -5.904], [-6.248, 6.267, -5.904], [2.082, 6.267, -5.898], [-2.094, 2.094, -5.909], [-2.095, 6.255, -5.916], [-4.176, 2.088, -4.326], [-4.176, 6.264, -4.326], [-4.176, 10.439, -4.326], [0.0, 2.088, -4.326], [0.0, 6.264, -4.326], [-4.176, 4.176, -2.748], [-4.176, 8.351, -2.748], [0.0, 0.0, -2.748], [0.0, 4.176, -2.748], [0.0, 8.351, -2.748], [-6.264, 4.176, -1.374], [2.088, 4.176, -1.374], [2.088, 8.351, -1.374], [-2.088, 4.176, -1.374], [-2.088, 8.351, -1.374], [-2.088, 10.439, 0.0], [-6.264, 6.264, 0.0], [2.088, 6.264, 0.0], [-2.088, 2.088, 0.0], [-2.088, 6.264, 0.0], [-4.176, 2.088, 1.579], [-4.176, 6.264, 1.579], [-4.176, 10.439, 1.579], [0.0, 2.088, 1.579], [0.0, 6.264, 1.579], [-4.176, 4.176, 3.158], [-4.176, 8.351, 3.158], [0.0, 0.0, 3.158], [0.0, 4.176, 3.158], [0.0, 8.351, 3.158], [-6.264, 4.176, 4.531], [2.088, 4.176, 4.531], [2.088, 8.351, 4.531], [-2.088, 4.176, 4.531], [-2.088, 8.351, 4.531], [-2.16, 10.46, 5.916], [-6.35, 6.245, 5.93], [2.101, 6.281, 5.912], [-2.02, 2.069, 5.965], [-2.158, 6.267, 5.823], [-0.011, 10.428, 7.462], [-4.185, 6.185, 7.419], [-0.101, 6.162, 7.433], [-4.218, 10.672, 7.543], [0.046, 1.903, 7.698], [-4.162, 8.41, 8.798], [0.355, 4.118, 9.103], [-3.318, 4.065, 8.895], [-0.142, 8.313, 8.977], [-8.186, 4.06, 9.736], [-1.892, 5.972, 10.079], [-2.259, 8.893, 10.348], [-0.98, 3.349, 11.094], [-5.878, 8.404, 10.577], [1.566, 7.702, 10.604], [-4.572, 5.06, 10.982], [-6.929, 6.24, 11.972], [3.474, 6.414, 12.049], [-1.794, 11.315, 11.976], [0.541, 5.27, 12.207], [-3.869, 7.449, 12.271], [-1.72, 1.128, 12.432], [-0.541, 8.274, 12.208], [-2.837, 4.178, 12.772], [-7.855, 4.206, 13.8], [-4.003, 1.964, 13.881], [-1.625, 6.388, 13.815], [-0.549, 3.078, 14.229], [-2.762, 9.433, 14.037], [-6.01, 8.206, 14.156], [-5.077, 5.341, 14.042], [1.331, 7.349, 14.203], [-3.76, 7.22, 15.716], [-2.8, 4.18, 15.869], [0.286, 5.252, 15.793], [-6.935, 6.203, 15.908], [-5.837, 3.147, 15.734], [-0.732, 8.351, 15.82], [-1.776, 1.083, 15.778], [-4.878, 10.433, 15.534], [-2.885, 9.445, 17.308], [-1.766, 6.14, 17.678], [1.444, 7.286, 17.52], [-5.841, 8.434, 17.321], [-4.785, 5.203, 17.689], [-3.75, 2.136, 17.604], [-0.724, 3.178, 17.548], [-8.074, 4.021, 17.305], [-3.857, 7.388, 19.262], [-2.731, 4.131, 19.393], [0.458, 5.14, 19.273], [-6.964, 6.249, 19.216], [-5.979, 3.113, 19.222], [-0.743, 8.355, 19.104], [-1.616, 1.02, 19.252], [-4.831, 10.409, 19.195], [-2.663, 9.367, 21.055], [-1.676, 6.323, 20.847], [1.326, 7.353, 20.815], [-5.972, 8.06, 21.14], [-4.895, 5.243, 20.879], [-3.851, 1.96, 20.811], [-0.531, 3.042, 21.203], [-7.852, 4.302, 21.114], [-3.727, 7.223, 22.766], [-2.76, 4.146, 22.647], [0.383, 5.257, 22.712], [-6.934, 6.187, 23.153], [-5.738, 3.156, 22.719], [-0.612, 8.311, 22.737], [-1.768, 0.991, 22.689], [-4.899, 10.391, 22.395]]}}, {"contact_face": "(110)", "contact_strains_percent": [6.9, 0.7], "area_angstrom2": 104.6, "formula": "As29Au34Ga48Sb24Sc39", "electron_barrier_eV": -0.03, "hole_barrier_eV": 0.44, "interface_energy_J_per_m2": 0.11, "rough_electron_barriers_at_the_semiconductors_upper_and_lower_faces_from_the_field_in_its_middle_eV": [0.03, -0.09], "depth_of_the_deepest_atom_whose_bonding_differs_from_the_bulks_angstrom": 4.3, "k_mesh": [4, 2, 1], "largest_force_eV_per_angstrom": 0.107, "relaxation_settled": true, "thickest_mixed_layer_angstrom": 3.1, "contact_atoms": 73, "contact_atoms_over_3.6_angstrom_from_the_semiconductors": 35, "structure_from_the_learned_potential": {"lattice_angstrom": [[8.351, 0.0, 0.0], [0.0, 12.527, 0.0], [-0.838, 3.715, 38.283]], "species": ["Au", "Sc", "Au", "Au", "Au", "Au", "Sc", "Au", "Sc", "Sc", "Sc", "Sc", "Au", "Au", "As", "As", "Au", "As", "Au", "Sc", "Sc", "As", "Sc", "Sc", "Au", "Sc", "Sc", "As", "As", "Sc", "Sc", "Ga", "Ga", "Ga", "Ga", "Ga", "Ga", "Sb", "Sb", "Sb", "Sb", "Sb", "Sb", "Ga", "Ga", "Ga", "Ga", "Ga", "Ga", "As", "As", "As", "As", "As", "As", "Ga", "Ga", "Ga", "Ga", "Ga", "Ga", "Sb", "Sb", "Sb", "Sb", "Sb", "Sb", "Ga", "Ga", "Ga", "Ga", "Ga", "Ga", "As", "As", "As", "As", "As", "As", "Ga", "Ga", "Ga", "Ga", "Ga", "Ga", "Sb", "Sb", "Sb", "Sb", "Sb", "Sb", "Ga", "Ga", "Ga", "Ga", "Ga", "Ga", "As", "As", "As", "As", "As", "As", "Ga", "Ga", "Ga", "Ga", "Ga", "Ga", "Sb", "Sb", "Sb", "Sb", "Sb", "Sb", "Ga", "Ga", "Ga", "Ga", "Ga", "Ga", "Sc", "As", "As", "As", "As", "Sc", "Sc", "Sc", "Sc", "Sc", "Au", "Au", "Sc", "Au", "Au", "As", "Au", "Au", "Sc", "Au", "Au", "Au", "Au", "Au", "Sc", "Sc", "Sc", "Sc", "Sc", "Sc", "Au", "Sc", "Au", "Sc", "Au", "Sc", "Au", "Sc", "Au", "Sc", "Au", "Sc", "Au", "Sc", "Au", "Sc", "Au", "Sc", "Au", "Sc", "Au", "Sc", "Au"], "cartesian_positions_angstrom": [[2.658, 3.981, -17.377], [5.884, 11.091, -17.506], [3.121, 9.941, -17.281], [5.806, 1.632, -17.301], [0.116, 6.103, -17.212], [-0.009, 12.61, -17.221], [0.024, 2.888, -17.152], [5.524, 7.579, -17.1], [2.837, 6.933, -17.048], [0.26, 9.07, -16.815], [2.994, 0.728, -16.802], [5.363, 4.572, -16.618], [1.43, 11.115, -15.292], [6.424, 9.594, -15.258], [7.579, 4.396, -15.09], [4.577, 11.543, -15.162], [1.024, 1.648, -14.918], [3.79, 2.612, -14.972], [4.222, 6.313, -14.605], [6.977, 6.893, -14.639], [1.876, 4.601, -14.641], [1.315, 7.441, -14.621], [3.402, 9.166, -14.347], [7.232, 12.279, -14.427], [6.315, 2.405, -14.122], [0.125, 9.529, -13.168], [3.94, 0.535, -13.14], [5.771, 8.536, -12.84], [1.287, 12.374, -12.87], [4.428, 4.094, -12.707], [7.896, 4.077, -12.357], [1.881, 2.485, -12.284], [2.036, 5.824, -12.18], [2.401, 10.23, -11.844], [6.144, 6.21, -11.902], [6.408, 11.08, -11.907], [6.375, 1.348, -11.821], [4.088, 2.09, -10.424], [0.028, 6.289, -10.337], [3.996, 6.294, -10.336], [4.383, 10.603, -10.211], [0.146, 10.377, -10.245], [0.05, 2.066, -10.244], [4.193, 8.417, -8.702], [4.14, 4.225, -8.704], [8.3, 4.212, -8.662], [0.077, 12.48, -8.65], [8.35, 8.35, -8.62], [4.149, 0.081, -8.597], [6.296, 0.036, -7.311], [6.219, 4.173, -7.309], [6.256, 8.32, -7.29], [2.1, 12.558, -7.23], [2.061, 4.16, -7.316], [2.112, 8.347, -7.297], [6.263, 10.449, -5.916], [6.268, 2.098, -5.901], [6.255, 6.248, -5.896], [2.092, 10.43, -5.893], [2.082, 2.119, -5.882], [2.094, 6.254, -5.91], [0.0, 10.439, -4.326], [8.351, 2.088, -4.326], [0.0, 6.264, -4.326], [4.176, 10.439, -4.326], [4.176, 2.088, -4.326], [4.176, 6.264, -4.326], [0.0, 0.0, -2.748], [8.351, 4.176, -2.748], [8.351, 8.351, -2.748], [4.176, 12.527, -2.748], [4.176, 4.176, -2.748], [4.176, 8.351, -2.748], [6.264, 0.0, -1.374], [6.264, 4.176, -1.374], [6.264, 8.351, -1.374], [2.088, 12.527, -1.374], [2.088, 4.176, -1.374], [2.088, 8.351, -1.374], [6.264, 10.439, 0.0], [6.264, 2.088, 0.0], [6.264, 6.264, 0.0], [2.088, 10.439, 0.0], [2.088, 2.088, 0.0], [2.088, 6.264, 0.0], [0.0, 10.439, 1.579], [8.351, 2.088, 1.579], [0.0, 6.264, 1.579], [4.176, 10.439, 1.579], [4.176, 2.088, 1.579], [4.176, 6.264, 1.579], [0.0, 0.0, 3.158], [8.351, 4.176, 3.158], [8.351, 8.351, 3.158], [4.176, 12.527, 3.158], [4.176, 4.176, 3.158], [4.176, 8.351, 3.158], [6.264, 0.0, 4.531], [6.264, 4.176, 4.531], [6.264, 8.351, 4.531], [2.088, 12.527, 4.531], [2.088, 4.176, 4.531], [2.088, 8.351, 4.531], [6.298, 10.451, 5.852], [6.222, 2.088, 5.926], [6.286, 6.24, 5.974], [2.112, 10.448, 5.867], [2.003, 2.092, 5.9], [2.134, 6.262, 5.904], [4.222, 10.487, 7.378], [0.018, 10.519, 7.418], [0.091, 6.131, 7.52], [4.172, 6.146, 7.578], [4.079, 2.086, 7.525], [8.281, 2.062, 7.624], [0.196, 8.372, 8.85], [4.288, 8.395, 8.895], [3.863, 12.354, 9.181], [0.106, 12.3, 9.35], [3.805, 4.18, 9.383], [0.301, 4.23, 9.424], [2.021, 1.908, 9.582], [6.11, 0.379, 10.144], [6.478, 8.506, 10.256], [2.229, 8.876, 10.308], [6.198, 4.377, 10.296], [2.162, 11.373, 11.44], [4.923, 2.357, 11.62], [7.424, 6.396, 11.617], [2.023, 4.308, 11.845], [4.527, 8.519, 12.01], [7.752, 10.165, 11.894], [4.906, 11.552, 12.027], [7.845, 0.515, 12.116], [1.935, 7.054, 12.052], [4.651, 5.513, 12.263], [2.223, 1.559, 12.212], [7.622, 3.431, 12.359], [0.477, 5.617, 14.118], [0.709, 8.587, 14.036], [6.111, 1.518, 14.225], [6.293, 7.413, 14.138], [3.406, 10.034, 14.121], [3.64, 3.33, 14.3], [0.749, 11.398, 14.189], [6.224, 4.456, 14.51], [3.452, 0.324, 14.333], [6.258, 10.664, 14.178], [3.323, 6.408, 14.368], [0.75, 2.487, 14.387], [7.735, 0.179, 16.382], [2.03, 1.534, 16.722], [7.722, 6.66, 16.571], [2.084, 7.561, 16.649], [4.816, 2.273, 16.753], [7.58, 3.005, 16.676], [2.082, 10.614, 16.563], [4.948, 11.688, 16.503], [4.813, 8.707, 16.443], [7.611, 9.672, 16.438], [2.015, 4.446, 16.602], [4.931, 5.917, 16.59], [6.208, 10.642, 18.909], [0.618, 11.799, 18.821], [6.26, 4.561, 18.676], [0.776, 5.384, 19.001], [3.439, 0.066, 18.806], [6.409, 0.906, 18.786], [0.609, 8.697, 18.798], [3.563, 9.48, 19.022], [3.436, 6.479, 18.917], [6.081, 7.712, 18.906], [0.582, 2.359, 19.084], [3.248, 3.459, 18.964]]}, "structure_relaxed_in_r2scan": {"lattice_angstrom": [[8.351, 0.0, 0.0], [0.0, 12.527, 0.0], [-0.724, 3.685, 38.231]], "species": ["Au", "Sc", "Au", "Au", "Au", "Au", "Sc", "Au", "Sc", "Sc", "Sc", "Sc", "Au", "Au", "As", "As", "Au", "As", "Au", "Sc", "Sc", "As", "Sc", "Sc", "Au", "Sc", "Sc", "As", "As", "Sc", "Sc", "Ga", "Ga", "Ga", "Ga", "Ga", "Ga", "Sb", "Sb", "Sb", "Sb", "Sb", "Sb", "Ga", "Ga", "Ga", "Ga", "Ga", "Ga", "As", "As", "As", "As", "As", "As", "Ga", "Ga", "Ga", "Ga", "Ga", "Ga", "Sb", "Sb", "Sb", "Sb", "Sb", "Sb", "Ga", "Ga", "Ga", "Ga", "Ga", "Ga", "As", "As", "As", "As", "As", "As", "Ga", "Ga", "Ga", "Ga", "Ga", "Ga", "Sb", "Sb", "Sb", "Sb", "Sb", "Sb", "Ga", "Ga", "Ga", "Ga", "Ga", "Ga", "As", "As", "As", "As", "As", "As", "Ga", "Ga", "Ga", "Ga", "Ga", "Ga", "Sb", "Sb", "Sb", "Sb", "Sb", "Sb", "Ga", "Ga", "Ga", "Ga", "Ga", "Ga", "Sc", "As", "As", "As", "As", "Sc", "Sc", "Sc", "Sc", "Sc", "Au", "Au", "Sc", "Au", "Au", "As", "Au", "Au", "Sc", "Au", "Au", "Au", "Au", "Au", "Sc", "Sc", "Sc", "Sc", "Sc", "Sc", "Au", "Sc", "Au", "Sc", "Au", "Sc", "Au", "Sc", "Au", "Sc", "Au", "Sc", "Au", "Sc", "Au", "Sc", "Au", "Sc", "Au", "Sc", "Au", "Sc", "Au"], "cartesian_positions_angstrom": [[2.571, 4.072, -17.351], [5.912, 11.163, -17.521], [3.303, 10.055, -17.214], [5.77, 1.702, -17.265], [-0.208, 5.966, -17.347], [-0.081, 12.797, -17.141], [-0.012, 2.94, -16.993], [5.367, 7.696, -17.163], [2.656, 6.959, -17.079], [-0.017, 8.779, -17.026], [2.85, 0.592, -16.694], [5.366, 4.8, -16.732], [1.084, 10.833, -15.672], [6.389, 9.601, -15.279], [7.43, 4.437, -14.956], [4.606, 11.591, -15.102], [1.026, 1.633, -14.598], [4.014, 2.699, -15.376], [3.979, 6.52, -14.563], [6.814, 6.908, -14.622], [1.871, 4.507, -14.611], [1.245, 7.512, -14.707], [3.206, 9.421, -14.229], [7.211, 12.227, -14.394], [6.394, 2.32, -14.026], [0.0, 9.493, -13.117], [3.769, 0.852, -13.36], [5.601, 8.546, -12.874], [1.483, 11.804, -13.232], [4.712, 4.309, -13.041], [7.896, 4.142, -12.279], [2.09, 2.916, -12.315], [2.141, 5.72, -12.167], [2.244, 9.883, -11.581], [6.217, 6.342, -11.787], [6.37, 11.121, -11.88], [6.365, 1.272, -11.737], [4.092, 2.048, -10.442], [0.108, 6.33, -10.286], [4.051, 6.243, -10.295], [4.354, 10.542, -10.204], [0.03, 10.392, -10.143], [0.194, 2.048, -10.338], [4.219, 8.378, -8.703], [4.169, 4.15, -8.734], [8.305, 4.157, -8.725], [0.107, 12.526, -8.628], [8.338, 8.348, -8.551], [4.144, 0.06, -8.63], [6.297, 0.037, -7.319], [6.241, 4.142, -7.317], [6.243, 8.296, -7.242], [2.12, 12.556, -7.207], [2.07, 4.158, -7.342], [2.128, 8.344, -7.286], [6.266, 10.453, -5.927], [6.273, 2.083, -5.906], [6.255, 6.208, -5.899], [2.094, 10.423, -5.898], [2.083, 2.132, -5.89], [2.097, 6.24, -5.923], [0.0, 10.439, -4.326], [8.351, 2.088, -4.326], [0.0, 6.264, -4.326], [4.176, 10.439, -4.326], [4.176, 2.088, -4.326], [4.176, 6.264, -4.326], [0.0, 0.0, -2.748], [8.351, 4.176, -2.748], [8.351, 8.351, -2.748], [4.176, 12.527, -2.748], [4.176, 4.176, -2.748], [4.176, 8.351, -2.748], [6.264, 0.0, -1.374], [6.264, 4.176, -1.374], [6.264, 8.351, -1.374], [2.088, 12.527, -1.374], [2.088, 4.176, -1.374], [2.088, 8.351, -1.374], [6.264, 10.439, 0.0], [6.264, 2.088, 0.0], [6.264, 6.264, 0.0], [2.088, 10.439, 0.0], [2.088, 2.088, 0.0], [2.088, 6.264, 0.0], [0.0, 10.439, 1.579], [8.351, 2.088, 1.579], [0.0, 6.264, 1.579], [4.176, 10.439, 1.579], [4.176, 2.088, 1.579], [4.176, 6.264, 1.579], [0.0, 0.0, 3.158], [8.351, 4.176, 3.158], [8.351, 8.351, 3.158], [4.176, 12.527, 3.158], [4.176, 4.176, 3.158], [4.176, 8.351, 3.158], [6.264, 0.0, 4.531], [6.264, 4.176, 4.531], [6.264, 8.351, 4.531], [2.088, 12.527, 4.531], [2.088, 4.176, 4.531], [2.088, 8.351, 4.531], [6.312, 10.45, 5.851], [6.207, 2.087, 5.928], [6.288, 6.237, 5.988], [2.105, 10.451, 5.879], [2.006, 2.09, 5.925], [2.148, 6.26, 5.909], [4.232, 10.504, 7.368], [0.018, 10.532, 7.433], [0.102, 6.127, 7.511], [4.175, 6.132, 7.587], [4.085, 2.082, 7.523], [8.266, 2.072, 7.606], [0.251, 8.365, 8.85], [4.325, 8.407, 8.869], [3.85, 12.327, 9.212], [0.09, 12.322, 9.378], [3.799, 4.195, 9.424], [0.303, 4.231, 9.41], [2.029, 1.901, 9.56], [6.081, 0.409, 10.188], [6.509, 8.49, 10.217], [2.288, 8.919, 10.257], [6.193, 4.366, 10.285], [2.145, 11.373, 11.469], [4.916, 2.371, 11.733], [7.39, 6.383, 11.629], [2.016, 4.358, 11.82], [4.586, 8.503, 12.023], [7.671, 10.164, 11.884], [4.891, 11.543, 12.015], [7.821, 0.53, 12.197], [1.926, 7.113, 12.011], [4.638, 5.478, 12.281], [2.179, 1.586, 12.191], [7.569, 3.463, 12.372], [0.446, 5.641, 14.046], [0.626, 8.573, 14.034], [6.079, 1.517, 14.273], [6.25, 7.315, 14.121], [3.41, 10.039, 14.092], [3.624, 3.355, 14.321], [0.766, 11.353, 14.118], [6.232, 4.434, 14.568], [3.378, 0.346, 14.35], [6.231, 10.692, 14.195], [3.258, 6.384, 14.354], [0.761, 2.591, 14.398], [7.858, 0.214, 16.325], [2.038, 1.639, 16.751], [7.704, 6.683, 16.492], [2.159, 7.478, 16.727], [4.833, 2.311, 16.769], [7.629, 2.994, 16.738], [2.125, 10.541, 16.503], [5.042, 11.892, 16.436], [4.841, 8.684, 16.359], [7.663, 9.803, 16.406], [1.983, 4.48, 16.653], [4.904, 5.928, 16.571], [6.076, 10.578, 18.745], [0.576, 11.566, 18.738], [6.341, 4.641, 18.649], [0.802, 5.426, 19.054], [3.371, 0.063, 18.734], [6.408, 0.847, 18.717], [0.544, 8.614, 18.738], [3.44, 9.416, 18.932], [3.456, 6.41, 18.942], [6.059, 7.604, 18.952], [0.594, 2.284, 19.211], [3.218, 3.455, 18.997]]}}], "notes_on_the_results": {"notes": ["in cells 1, 2 and 3 the two interfaces together are rich in the semiconductor's anions, as the search could choose among a face's endings and add atoms; a real contact with fewer to draw on could have another barrier", "at electron barriers under 0.19 eV the Fermi level is inside r²SCAN's own conduction band, whose electrons may hold the barrier up", "in all of its cells the two crystals have mixed, so the interface isn't abrupt: the barrier there is that of the mixed layer found, and not of the contact's own crystal and face, and the interface energy includes the heat of that reaction, as far as this thin cell and short search let it go", "the search could add or remove atoms at the chemical potentials given, as if from a reservoir, and the interface energy includes what that gained; had the two crystals been their only source, with pure elements left over or the alloy's proportions shifted, the same cells would give 0.74 J/m², or less if those elements reacted in turn", "along (001) this ordered alloy is a stack of pure planes, and the search tried only three of each face's four endings, so which parent compound's layer meets the contact, and a surplus of up to a plane, may come from that limit or from only a slight preference"]}, "run_times": ["structure search with the learned potential PET-MAD, 3 runs (158 to 174 atoms): 470 to 798 s each on 16 vCPUs (AMD EPYC, Intel Xeon).", "r²SCAN relaxation in our DFT code, 2 runs (158 to 160 atoms): 197 to 317 s each on 16 vCPUs (AMD EPYC, Intel Xeon).", "r²SCAN single point in our DFT code (158 atoms): 200 s on 60 vCPUs (AMD EPYC).", "r²SCAN single point in our DFT code, 2 runs (160 to 174 atoms): 130 to 246 s each on 60 vCPUs (AMD EPYC).", "r²SCAN relaxation in our DFT code (174 atoms): 579 s on 60 vCPUs (AMD EPYC)."]}